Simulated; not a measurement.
{"formula": "Ti2InN", "space_group": "R3m", "property": "relaxed structure and formation energy", "method": {"name": "r²SCAN", "program": "dft", "known_error": "On compounds other than oxides and halides in our tests, it missed measured formation enthalpies by 0.06 eV per atom and volumes by 1.6% on average. Its competing phases and elements may have used any of our builds. Put on one zero, their energies agreed within 0.13 meV per atom in nine of ten, but about one magnetic run in fifty ended in another state."}, "notes": ["A learned potential took the relaxation's first steps, and DFT finished it. No distortion of lower symmetry was looked for, except any that an order of spins or orbitals brings, so the crystal may be unstable against one.", "The hull is built from a list of measured and predicted phases of these elements, in the same method. Most of those were relaxed by a learned potential and then loosely by DFT, which in a few left the potential's cell as it was.", "In our tests the cohesive energies of 22 transition metals missed by 0.4 eV per atom on average, and a compound carries its elements' errors in proportion.", "The states at the Fermi level are averaged over about 0.1 eV.", "A label such as Ti1 counts that element's sites, in the structure's order.", "The formation energy is relative to ω-Ti (lower in r²SCAN than its usual form), tetragonal In and N₂ molecules."], "structure": {"cell": {"a": 3.059, "c": 21.192}, "sites": [["Ti", "3a", 0, 0, 0], ["Ti", "3a", 0, 0, 0.2272], ["In", "3a", 0, 0, 0.4465], ["N", "3a", 0, 0, 0.6144]], "relaxed_in": "r²SCAN", "before_relaxation": {"source": "a calculated one from the Alexandria database", "space_group": "R3m", "cell": {"a": 3.083, "c": 21.284}, "sites": [["Ti", "3a", 0, 0, 0], ["Ti", "3a", 0, 0, 0.2281], ["In", "3a", 0, 0, 0.4469], ["N", "3a", 0, 0, 0.6147]]}}, "values": {"formation_energy_eV_per_atom": -1.185, "energy_above_hull_meV_per_atom": 25, "cohesive_energy_eV_per_atom": 5.32, "band_gap_eV": 0.0, "states_at_fermi_level_per_eV_per_atom": 0.55, "unenhanced_sommerfeld_coefficient_mJ_per_K2_per_mol_of_atoms": 1.29, "density_g_per_cm3": 6.51, "volume_Å3_per_atom": 14.31, "magnetic_order": "none", "dimensions_of_bonding": 3, "is_polar": true, "nearest_neighbours_Å": {"Ti–N": 2.08, "Ti–In": 2.98}, "neighbours": {"Ti1": "3 N at 2.08 Å, 9 Ti (3 at 2.86 and 6 at 3.06 Å) and 3 In at 2.98 Å", "Ti2": "3 N at 2.10 Å, 9 Ti (3 at 2.86 and 6 at 3.06 Å) and 3 In at 2.99 Å", "In": "6 Ti (3 at 2.98 and 3 at 2.99 Å) and 6 In at 3.06 Å [anticuboctahedron]", "N": "6 Ti (3 at 2.08 and 3 at 2.10 Å) [NTi₆ octahedron, angles 86 to 94°]"}, "lowest_mixture_of_other_formulas": [{"formula": "InTi4N3", "space_group": "P6_3/mmc", "share_of_atoms": 0.476, "formation_energy_eV_per_atom": -1.591, "structure_is_by_analogy": true}, {"formula": "Ti3InN", "space_group": "Cmcm", "share_of_atoms": 0.357, "formation_energy_eV_per_atom": -1.004, "structure_is_from": "OQMD"}, {"formula": "Ti2In5", "space_group": "P4/mbm", "share_of_atoms": 0.167, "formation_energy_eV_per_atom": -0.251, "structure_is_from": "the Materials Project"}], "energy_above_that_mixture_meV_per_atom": -27}, "measured": ["Measured on Ti2InN (Cr2AlC type, P63/mmc): band gap 0 eV (a metal, no gap).", "Measured on Ti2InN (hexagonal, P63/mmc): density 6.54 g/cm³ (X-ray density).", "Measured on Ti2InN (P63/mmc): density 6.54 g/cm³ (theoretical density from lattice parameters)."], "notes_on_the_results": {"notes": ["Through its 3 N, each Ti shares edges with 3 Ti, and corners with 9 Ti (Ti–N–Ti 93 to 179°). That count leaves out In.", "The crystal lies 25 meV per atom above another structure of this formula, one from the Materials Project in space group P6_3/mmc. That structure has a formation energy of −1.210 eV per atom and 14.3 Å³ per atom, and is listed with 8 atoms in its primitive cell. On its own mesh of k-points, that structure's gap is zero in r²SCAN. The Materials Project or the COD lists a sample in that space group.", "No lower state came from starting with parallel or opposed spins."]}, "run_times": {"relaxation_and_ground_state": ["The learned potential PET-MAD, first guess at the structure, which DFT may not use (4 atoms): 14 s on 4 vCPUs (AMD EPYC).", "r²SCAN single point, 9 runs: from 6 s (4 atoms, 722 k-points, light settings) to 11 s (8 atoms, 361 k-points, spin-polarised, light settings) on 4 vCPUs (AMD EPYC), summing to 77 s.", "r²SCAN single point, 2 runs (8 atoms, 392 k-points, spin-polarised, light settings): 8 to 9 s each on 16 vCPUs (AMD EPYC).", "r²SCAN relaxation (4 atoms, 722 k-points, 6 steps): 13 s on 4 vCPUs (AMD EPYC).", "r²SCAN relaxation (4 atoms, 4,624 k-points, 5 steps): 17 s on 16 vCPUs (AMD EPYC).", "r²SCAN single point with band energies (4 atoms, 800 k-points, bands at 438 k-points): 16 s on 4 vCPUs (AMD EPYC).", "Together these used 17 vCPU-minutes."]}}